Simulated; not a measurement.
{"series": "AlN with n Ca on cation sites and n Ti on cation sites, in a cell of 48 formula units, as a film at +3% strain", "what_changes": "the number n", "about": "These values are gathered from the members' own records, and the series may have further members that aren't given here. A pair of members is compared in the methods that have both. The methods disagree on it if two put it in opposite orders, each by more than any stated margin, and it's otherwise too close to tell if one is within that margin. Signs are counted likewise. A percentage is null where the mean size is within the margin. Agreement between methods doesn't show that they're right.", "quantities": [{"quantity": "the wurtzite phase's gap, in eV", "methods_and_checks": ["DFT, from structures that the learned potential PET-MAD proposed. Each semilocal functional has its own relaxations, and any other method is a single point on those of r²SCAN+rVV10. A film is a bulk cell, strained from its own composition's stress-free wurtzite phase. The gap counts a defect's level. The nearest checks against measurements follow. The HSE06 gap, against AlScN, AlBN, AlYN and ZnMgO films: 12% off on 13 values (mark 10%); the changes are 39% off; 7 of 8 go the right way. This missed our marks."], "members": [{"member": "n = 0 (Al48N48)", "r²SCAN+rVV10": 4.26, "r²SCAN": 4.27, "PBEsol": 3.51, "LDA": 3.8, "HSE06": 4.99, "G₀W₀@r²SCAN": 5.73}, {"member": "n = 4 (Al40Ca4Ti4N48)", "r²SCAN+rVV10": 1.96, "r²SCAN": 1.96, "PBEsol": 1.71, "LDA": 1.68, "HSE06": 2.94}, {"member": "n = 8 (Al32Ca8Ti8N48)", "r²SCAN+rVV10": 1.6, "r²SCAN": 1.61, "PBEsol": 1.36, "LDA": 1.32, "HSE06": 2.49}], "agreement": {"margin": 0.03, "all methods": {"on_each_member's_sign": {"agree": 3, "disagree": 0}, "on_each_pair's_order": {"agree": 3, "disagree": 0}}, "r²SCAN against r²SCAN+rVV10": {"on_each_member's_sign": {"agree": 3, "disagree": 0}, "on_each_pair's_order": {"agree": 3, "disagree": 0}, "mean_difference": 0.00667, "mean_absolute_difference_as_percent_of_the_mean_size": 0.3, "mean_absolute_difference_in_changes_between_members_as_percent_of_their_mean_size": 0.4}, "PBEsol against r²SCAN+rVV10": {"on_each_member's_sign": {"agree": 3, "disagree": 0}, "on_each_pair's_order": {"agree": 3, "disagree": 0}, "mean_difference": -0.413, "mean_absolute_difference_as_percent_of_the_mean_size": 15.9, "mean_absolute_difference_in_changes_between_members_as_percent_of_their_mean_size": 19.2}, "LDA against r²SCAN+rVV10": {"on_each_member's_sign": {"agree": 3, "disagree": 0}, "on_each_pair's_order": {"agree": 3, "disagree": 0}, "mean_difference": -0.34, "mean_absolute_difference_as_percent_of_the_mean_size": 13.0, "mean_absolute_difference_in_changes_between_members_as_percent_of_their_mean_size": 6.8}, "HSE06 against r²SCAN+rVV10": {"on_each_member's_sign": {"agree": 3, "disagree": 0}, "on_each_pair's_order": {"agree": 3, "disagree": 0}, "mean_difference": 0.867, "mean_absolute_difference_as_percent_of_the_mean_size": 33.2, "mean_absolute_difference_in_changes_between_members_as_percent_of_their_mean_size": 9.4}}}, {"quantity": "the barrier to uniform reversal by the layered hexagonal structure, in meV per formula unit", "methods_and_checks": ["DFT, from structures that the learned potential PET-MAD proposed. Each semilocal functional has its own relaxations, and any other method is a single point on those of r²SCAN+rVV10. A film is a bulk cell, strained from its own composition's stress-free wurtzite phase. A barrier is its top over the starting state, so it leaves out the larger climb from any lower structure on the way. Barriers have no measured values. The nearest checks against measurements follow, for r²SCAN+rVV10. The steepest slope of a uniform reversal's energy against its polarisation, in stress-free cells, against alloy films' coercive fields: 4.0 times as large on 9 values (mark 50%). This missed our marks. In clamped AlScN it's 6 times. Films switch by nuclei and moving walls. That slope's relative changes, against those of coercive fields: the changes are 39% off; 12 of 14 go the right way. This met our marks."], "members": [{"member": "n = 0 (Al48N48)", "r²SCAN+rVV10": 212.6, "r²SCAN": 221.2, "PBEsol": 183.5, "LDA": 182.8, "HSE06": 211.9, "RPA@r²SCAN": 219.0}, {"member": "n = 4 (Al40Ca4Ti4N48)", "r²SCAN+rVV10": 173.3, "r²SCAN": 182.5, "PBEsol": 136.4, "LDA": 130.7, "HSE06": 173.3}, {"member": "n = 8 (Al32Ca8Ti8N48)", "r²SCAN+rVV10": 160.9, "r²SCAN": 171.8, "PBEsol": 123.3, "LDA": 114.0, "HSE06": 165.4}], "agreement": {"margin": 2.0, "all methods": {"on_each_member's_sign": {"agree": 3, "disagree": 0}, "on_each_pair's_order": {"agree": 3, "disagree": 0}}, "r²SCAN against r²SCAN+rVV10": {"on_each_member's_sign": {"agree": 3, "disagree": 0}, "on_each_pair's_order": {"agree": 3, "disagree": 0}, "mean_difference": 9.57, "mean_absolute_difference_as_percent_of_the_mean_size": 5.2, "mean_absolute_difference_in_changes_between_members_as_percent_of_their_mean_size": 4.4}, "PBEsol against r²SCAN+rVV10": {"on_each_member's_sign": {"agree": 3, "disagree": 0}, "on_each_pair's_order": {"agree": 3, "disagree": 0}, "mean_difference": -34.5, "mean_absolute_difference_as_percent_of_the_mean_size": 18.9, "mean_absolute_difference_in_changes_between_members_as_percent_of_their_mean_size": 16.4}, "LDA against r²SCAN+rVV10": {"on_each_member's_sign": {"agree": 3, "disagree": 0}, "on_each_pair's_order": {"agree": 3, "disagree": 0}, "mean_difference": -39.8, "mean_absolute_difference_as_percent_of_the_mean_size": 21.8, "mean_absolute_difference_in_changes_between_members_as_percent_of_their_mean_size": 33.1}, "HSE06 against r²SCAN+rVV10": {"on_each_member's_sign": {"agree": 3, "disagree": 0}, "on_each_pair's_order": {"agree": 3, "disagree": 0}, "mean_difference": 1.27, "mean_absolute_difference_as_percent_of_the_mean_size": 1.0, "mean_absolute_difference_in_changes_between_members_as_percent_of_their_mean_size": 10.1}}}, {"quantity": "the barrier on the lowest free path found, in meV per formula unit", "methods_and_checks": ["DFT, from structures that the learned potential PET-MAD proposed. Each semilocal functional has its own relaxations, and any other method is a single point on those of r²SCAN+rVV10. A film is a bulk cell, strained from its own composition's stress-free wurtzite phase. A barrier is its top over the starting state, so it leaves out the larger climb from any lower structure on the way. On a free path the rows of atoms needn't reverse in step, so its barrier depends on the cell's size. The main method is r²SCAN+rVV10. The other methods have only the saddle that is highest in the main one. Barriers have no measured values. The nearest checks against measurements follow, for r²SCAN+rVV10. The steepest slope of a uniform reversal's energy against its polarisation, in stress-free cells, against alloy films' coercive fields: 4.0 times as large on 9 values (mark 50%). This missed our marks. In clamped AlScN it's 6 times. Films switch by nuclei and moving walls. That slope's relative changes, against those of coercive fields: the changes are 39% off; 12 of 14 go the right way. This met our marks."], "members": [{"member": "n = 0 (Al48N48)", "r²SCAN+rVV10": 81.3, "r²SCAN": 78.8, "PBEsol": 78.1, "LDA": 80.9, "HSE06": 79.1}, {"member": "n = 4 (Al40Ca4Ti4N48)", "r²SCAN+rVV10": 60.8, "r²SCAN": 58.7, "PBEsol": 57.5, "LDA": 59.3, "HSE06": 58.6}, {"member": "n = 8 (Al32Ca8Ti8N48)", "r²SCAN+rVV10": 38.4, "r²SCAN": 38.0, "PBEsol": 36.2, "LDA": 35.9, "HSE06": 38.0}], "agreement": {"margin": 2.0, "all methods": {"on_each_member's_sign": {"agree": 3, "disagree": 0}, "on_each_pair's_order": {"agree": 3, "disagree": 0}}, "r²SCAN against r²SCAN+rVV10": {"on_each_member's_sign": {"agree": 3, "disagree": 0}, "on_each_pair's_order": {"agree": 3, "disagree": 0}, "mean_difference": -1.67, "mean_absolute_difference_as_percent_of_the_mean_size": 2.8, "mean_absolute_difference_in_changes_between_members_as_percent_of_their_mean_size": 4.9}, "PBEsol against r²SCAN+rVV10": {"on_each_member's_sign": {"agree": 3, "disagree": 0}, "on_each_pair's_order": {"agree": 3, "disagree": 0}, "mean_difference": -2.9, "mean_absolute_difference_as_percent_of_the_mean_size": 4.8, "mean_absolute_difference_in_changes_between_members_as_percent_of_their_mean_size": 2.6}, "LDA against r²SCAN+rVV10": {"on_each_member's_sign": {"agree": 3, "disagree": 0}, "on_each_pair's_order": {"agree": 3, "disagree": 0}, "mean_difference": -1.47, "mean_absolute_difference_as_percent_of_the_mean_size": 2.4, "mean_absolute_difference_in_changes_between_members_as_percent_of_their_mean_size": 4.9}, "HSE06 against r²SCAN+rVV10": {"on_each_member's_sign": {"agree": 3, "disagree": 0}, "on_each_pair's_order": {"agree": 3, "disagree": 0}, "mean_difference": -1.6, "mean_absolute_difference_as_percent_of_the_mean_size": 2.7, "mean_absolute_difference_in_changes_between_members_as_percent_of_their_mean_size": 4.2}}}, {"quantity": "the polarisation that reverses by the layered hexagonal structure, in μC/cm²", "methods_and_checks": ["DFT, from structures that the learned potential PET-MAD proposed. Each semilocal functional has its own relaxations, and any other method is a single point on those of r²SCAN+rVV10. A film is a bulk cell, strained from its own composition's stress-free wurtzite phase. The nearest checks against measurements follow, for r²SCAN+rVV10. The polarisation, against the remanent one of AlScN, AlBN, AlYN, AlGdN, GaScN and ZnMgO films: 7% off on 15 values (mark 10%); the changes are 37% off; 6 of 6 go the right way. This met our marks."], "members": [{"member": "n = 0 (Al48N48)", "r²SCAN+rVV10": 121.0, "r²SCAN": 120.8, "PBEsol": 119.1, "LDA": 120.9}, {"member": "n = 4 (Al40Ca4Ti4N48)", "r²SCAN+rVV10": 111.3, "r²SCAN": 111.7, "PBEsol": 109.1, "LDA": 109.8}, {"member": "n = 8 (Al32Ca8Ti8N48)", "r²SCAN+rVV10": 103.0, "r²SCAN": 103.7, "PBEsol": 100.4, "LDA": 100.4}], "agreement": {"margin": 0.3, "all methods": {"on_each_member's_sign": {"agree": 3, "disagree": 0}, "on_each_pair's_order": {"agree": 3, "disagree": 0}}, "r²SCAN against r²SCAN+rVV10": {"on_each_member's_sign": {"agree": 3, "disagree": 0}, "on_each_pair's_order": {"agree": 3, "disagree": 0}, "mean_difference": 0.3, "mean_absolute_difference_as_percent_of_the_mean_size": 0.4, "mean_absolute_difference_in_changes_between_members_as_percent_of_their_mean_size": 5.0}, "PBEsol against r²SCAN+rVV10": {"on_each_member's_sign": {"agree": 3, "disagree": 0}, "on_each_pair's_order": {"agree": 3, "disagree": 0}, "mean_difference": -2.23, "mean_absolute_difference_as_percent_of_the_mean_size": 2.0, "mean_absolute_difference_in_changes_between_members_as_percent_of_their_mean_size": 3.9}, "LDA against r²SCAN+rVV10": {"on_each_member's_sign": {"agree": 3, "disagree": 0}, "on_each_pair's_order": {"agree": 3, "disagree": 0}, "mean_difference": -1.4, "mean_absolute_difference_as_percent_of_the_mean_size": 1.3, "mean_absolute_difference_in_changes_between_members_as_percent_of_their_mean_size": 13.9}}}]}